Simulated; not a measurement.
{"formula": "EuPd3", "space_group": "Pm-3m", "property": "magnetic moments under pressure", "method": {"name": "r²SCAN, from cells of slightly less and more volume with the shape and atoms relaxed, at 0 K", "program": "dft", "known_error": "In our tests of r²SCAN on three strongly magnetic metals, the net moment's fall with pressure was within 12% of the measured one in two of them, but three times too small in YFe₂, and in 29 crystals whose d ln m/d ln V was 1 or more, another meta-GGA found no magnetic order in half, and typically differed by a factor of two in the rest."}, "notes": ["The remaining notes are on the crystal's structure and ground state.", "A real form can lie above another if it is made at high pressure or temperature. DFT can also misrank two forms, as r²SCAN puts rutile above anatase, and hcp Co above bcc.", "r²SCAN puts Eu's filled 4f levels too high, which narrows the gap of a compound of divalent Eu or closes it, and its volume can be 5% too small. It also binds trivalent Eu too weakly, by about 0.6 eV for each Eu atom beyond its usual error, in our test against measurement.", "r²SCAN can choose the wrong magnetic order in a metal."], "structure": {"cell": {"a": 4.153}, "sites": [["Eu", "1a", 0, 0, 0], ["Pd", "3c", 0, 0.5, 0.5]], "relaxed_in": "r²SCAN", "starting_structure": "a calculated one from the Materials Project"}, "values": {"log_moment_slope_with_log_volume": 0.11, "hydrostatic_bulk_modulus_GPa": 113}, "ground_state": {"method": "r²SCAN", "program": "dft", "energy_above_hull_meV_per_atom": 42, "magnetic_order": "antiferromagnetic"}, "notes_on_the_results": {"notes": ["With 2% less and more volume (steps of 0.02 in ln V), and the shape and atoms relaxed, in the same magnetic order, the pressure changes by +2.37 and −2.14 GPa, which is a bulk modulus of 113 GPa.", "The integral of the spin density's size, which is 1.69 μB per atom, changes by −0.22% when squeezed and by +0.23% when stretched, so d ln m/d ln V is 0.11.", "The remaining notes are on the crystal's structure and ground state.", "The crystal lies 42 meV per atom above another structure of this formula, one built by analogy with a form of PrNi₃, in space group R-3m."]}, "run_times": {"this_property": ["r²SCAN relaxation in a fixed cell, 5 runs (8 atoms, 576 k-points, spin-polarised, 1 step): 24 to 29 s each on 16 vCPUs (AMD EPYC), summing to 2.1 min."]}}